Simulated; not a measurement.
{"formula": "Co2FeGa0.75Si0.25", "space_group": "Fm-3m", "property": "random alloy", "of": {"alloy": "Co2FeGa1-xSix", "x": 0.25}, "method": {"name": "r²SCAN on a special quasirandom cell of 64 atoms, at 0 K and without the entropy of mixing", "program": "The DFT code, and icet 4.0 for the arrangement", "known_error": "We have no test on such alloys, and in our tests on eight alloys of two metals, the mixing energy missed the measured or fitted one by 17 meV per atom on average, and by 48 in Cu–Au."}, "notes": ["In our tests on metals, r²SCAN made strong magnets' moments 14% too large on average, and gave moments to many that have no magnetic order, which can also shift a mixing energy.", "The cell holds only 4 Si atoms, so it is a rough stand-in for a random alloy.", "The distances are means over each shared site's 8 nearest atoms.", "r²SCAN puts the magnetic metals Cr, Fe and Co too low in energy beside many of their compounds, so one that has been made can seem unstable, most of all where that element is among its competing phases. In our tests, the formation energies of CoSb, Co₂P, Zr₂Co, HfCo₂, FeGe, FeSi and Cr₃Si lay about 0.1 to 0.2 eV per atom above measured ones, but those of Pt's alloys with Cr or Fe (CrPt₃, FePt, FePt₃ and Fe₃Pt) lay about as far below."], "values": {"mixing_energy_meV_per_atom": -12.8, "interaction_parameter_eV_per_shared_site": -0.273, "formation_energy_eV_per_atom": -0.306, "net_spin_moment_μB_per_atom": 1.32, "mean_sizes_of_spin_moments_in_atomic_spheres_μB": {"Co": 1.34, "Fe": 2.98, "Ga": 0.06}, "density_g_per_cm3": 8.58, "volume_Å3_per_atom": 11.27, "volume_above_vegards_law_percent": -0.2, "mean_nearest_neighbour_distances_Å": {"Co–Ga": 2.46, "Co–Si": 2.41}}, "structure": {"cell": {"a": 5.65}, "sites": [["Co", "8c", 0.25, 0.25, 0.25], ["Fe", "4a", 0, 0, 0], [{"Ga": 0.75, "Si": 0.25}, "4b", 0.5, 0.5, 0.5]], "relaxed_in": "r²SCAN", "starting_structure": "one between the relaxed Co2FeGa and Co2FeSi, both begun in the structure of Co2FeGa, which is a measured one from the Crystallography Open Database"}, "ground_state": {"method": "r²SCAN", "program": "dft", "energy_above_hull_meV_per_atom": 0}, "notes_on_the_results": {"notes": ["Among measured and predicted phases the hull is of Co2FeGa (Fm-3m) and Fe2Co4GaSi (R-3m), and lies 10 meV per atom below the end members in this structure, from which the mixing energy is taken. The alloy lies below that hull.", "The mixing energy takes the end members on their usual meshes, and would be −12.9 meV per atom with them on the cell's own k-points. In our tests on small cells of metals, the k-points left errors of up to 4 meV per atom in the mixing energy.", "The cell's spins were started in the ferromagnetic order that was found for Co2FeGa, but any on Si as they lie in Co2FeSi. No other start was tried, so a lower state may exist, and a real alloy's spins may be disordered. The mixing energy is taken from each end member's own lowest state, which for Co2FeSi is ferromagnetic.", "The structure is the supercell's average, in Co2FeGa's symmetry, and the atoms lie up to 0.06 Å from its sites. A learned potential took the relaxation's first steps, and DFT finished it.", "The formation energy is relative to ferromagnetic fcc Co (lower in r²SCAN than its usual form), ferromagnetic bcc Fe, α-Ga and diamond Si.", "Another structure of this formula, one from the Materials Project in space group R-3m, lies 1 meV per atom above the crystal, which counts as a tie, and has nearly the same volume."]}, "run_times": {"this_property": ["r²SCAN single point, 10 runs: from 4 s (4 atoms, 1,024 k-points, light settings) to 37 s (16 atoms, 490 k-points, spin-polarised) on 4 vCPUs, summing to 2.6 min.", "r²SCAN relaxation, 6 runs (spin-polarised): from 8 s (4 atoms, 9×9×9 k-mesh, 4 steps) to 40 s (16 atoms, 210 k-points, 7 steps) on 4 vCPUs, summing to 2.1 min.", "r²SCAN single point, 3 runs (spin-polarised, light settings): from 11 s (4 atoms, 1,024 k-points) to 2.4 min (8 atoms, 512 k-points) on 4 vCPUs, summing to 3.3 min.", "r²SCAN single point with band energies, 2 runs (4 atoms, 17×17×17 k-mesh, spin-polarised): 12 s (bands at 5 k-points) and 13 s (bands at 145 k-points) on 4 vCPUs.", "The learned potential PET-OMat, first guess at the structure, which DFT may not use (4 atoms): 8 s on 4 vCPUs (AMD EPYC).", "r²SCAN single point, 11 runs: from 4 s (4 atoms, 6×6×6 k-mesh, spin-polarised) to 15 s (8 atoms, 512 k-points, spin-polarised, light settings) on 4 vCPUs (AMD EPYC), summing to 1.8 min.", "r²SCAN single point, 5 runs (spin-polarised): from 9 s (16 atoms, 256 k-points, light settings) to 7.6 min (64 atoms, 5×5×5 k-mesh) on 16 vCPUs (AMD EPYC), summing to 8.3 min.", "r²SCAN relaxation (4 atoms, 1,024 k-points, spin-polarised, 5 steps): 11 s on 4 vCPUs (AMD EPYC).", "r²SCAN relaxation, 6 runs (spin-polarised): from 9 s (4 atoms, 17×17×17 k-mesh, 4 steps) to 8.5 min (64 atoms, 4×4×4 k-mesh, 4 steps) on 16 vCPUs (AMD EPYC), summing to 9.4 min.", "r²SCAN single point with band energies, 3 runs (4 atoms, 17×17×17 k-mesh, spin-polarised): from 13 s (bands at 12 k-points) to 15 s (bands at 177 k-points) on 4 vCPUs (AMD EPYC), summing to 41 s.", "The learned potential PET-OMat, relaxations of the shaken end members, with the choice of their supercell (64 atoms): 21 s on 4 vCPUs (AMD EPYC).", "icet and the learned potential PET-OMat, search for a special quasirandom structure, and its relaxation to start DFT from (64 atoms): 18 s on 4 vCPUs (AMD EPYC).", "Together these used 5.5 vCPU-hours.", "Its runs, timed or not, include those on its pure end members."]}}